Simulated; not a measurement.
{"formula": "MgNbAu2", "space_group": "P4/mmm", "property": "plasma frequency and Fermi velocity", "method": {"name": "r²SCAN", "program": "The DFT code and BoltzTraP2 26.3.1", "known_error": "In our tests on 28 metals, its plasma frequencies missed the measured ones by 13% in the median and were mostly too high, most of all in the magnets Fe and FeSn, at 1.7 and 2.6 times the measured."}, "notes": ["BoltzTraP2 interpolated the bands from 654 irreducible k-points. The sums over the Fermi surface are at 300 K, without spin–orbit coupling. The plasma frequency is Drude's, unscreened. All electrons are taken to have one mean free path λ, which isn't calculated. Correlations that make electrons heavier are left out."], "structure": {"cell": {"a": 2.994, "c": 7.752}, "sites": [["Mg", "1a", 0, 0, 0], ["Nb", "1b", 0, 0, 0.5], ["Au", "2h", 0.5, 0.5, 0.2454]], "relaxed_in": "r²SCAN", "starting_structure": "a calculated one from the Alexandria database"}, "values": {"plasma_frequency_eV": 6.72, "rms_fermi_velocity_1e5_m_per_s": 6.66, "resistivity_times_mean_free_path_1e-16_ohm_m2": 7.99, "lowest_plasma_frequency_eV": 5.08, "highest_plasma_frequency_eV": 7.4, "resistivity_times_mean_free_path_along_best_axis_1e-16_ohm_m2": 6.79, "resistivity_times_mean_free_path_along_worst_axis_1e-16_ohm_m2": 12.4}, "ground_state": {"method": "r²SCAN", "program": "dft", "energy_above_hull_meV_per_atom": 77, "magnetic_order": "none"}, "notes_on_the_results": {"notes": ["The plasma frequency is 7.40 eV in the ab plane and 5.08 along c, with a root mean square of 6.72. On their own k-mesh, these sums have 0.68 states per eV and atom at the Fermi level.", "The resistivity times λ is 6.79 × 10⁻¹⁶ Ω m² in the ab plane and 12.4 along c, with a harmonic mean of 7.99."]}, "run_times": {"this_property": ["r²SCAN single point with band energies, 5 runs (4 atoms, 648 k-points): from 9 s (bands at 105 k-points) to 17 s (bands at 320 k-points) on 4 vCPUs (Intel Xeon), summing to 63 s.", "BoltzTraP2, band interpolation and Boltzmann transport, 3 runs (4 atoms, 4 bands): from 12 s (105 irreducible k-points) to 14 s (654 irreducible k-points) on 4 vCPUs (AMD EPYC), summing to 39 s.", "Together these used 6.8 vCPU-minutes."]}}